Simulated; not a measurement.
{"formula": "YRuIrGe2", "space_group": "I-4m2", "property": "optical response and colour of a metal", "method": {"name": "r²SCAN", "program": "dft", "known_error": "In our tests on 21 metals, its reflectance near 633 nm missed the measured one by 4 percentage points in the median, but by 19 to 28 in copper, TiN and AuAl₂, and in an earlier test by 38 in VN."}, "notes": ["The spectrum is that of independent particles, without local fields or spin–orbit coupling. The free electrons' damping isn't calculated, but taken as 0.1 eV. The transitions between bands are smeared by 0.1 eV, and their lifetimes, which would smooth peaks and dips, are left out.", "A reflectance is a flat surface's at normal incidence, and the colour is that of its mirror reflection in daylight. They and ε are means over polarisations. The film is free-standing and has that mean ε, and the sunlight is AM1.5G. The sphere is far smaller than the wavelength, and a value for a range is a mean over photon energy.", "The lowest plasmon is taken as the first energy at which ε₁ rises through zero with an ε₂ under 2, or under 5 if that zero is sharp. The strongest peak of energy loss can lie far higher. Over 8 eV ε₁ often grazes zero, so the plasmon can be many eV wide, and another zero could have counted. Its energy hasn't been tested against measurement."], "values": {"unscreened_plasma_energy_of_free_electrons_eV": 4.77, "least_unscreened_plasma_energy_over_polarisations_eV": 3.95, "polarisation_of_plasmon_and_onset": "along c", "lowest_plasmon_eV": 18.15, "interband_onset_eV": null, "reflectance_percent": {"450 nm": 40, "550 nm": 45, "633 nm": 46, "650 nm": 46}, "permittivity_at_633_nm": {"ε1": 5.2, "ε2": 15}, "interband_ε2": {"0.5 eV": 12, "0.75 eV": 25, "1 eV": 19, "1.25 eV": 11, "1.5 eV": 11, "2 eV": 15, "3 eV": 11, "5 eV": 9.3}, "colour_CIELAB": {"L*": 72, "a*": 0, "b*": 5, "C*": 5}, "sunlight_absorbed_by_an_opaque_piece_percent": 49, "daylight_through_a_10_nm_film_percent": 30, "width_of_hyperbolic_range_eV": 0.0, "absorption_of_a_small_sphere_in_water_um2_per_um3": {"400 to 700 nm": 16, "700 to 1350 nm": 7.3}, "mean_interband_ε2_from_800_to_2500_nm": 17}, "structure": {"cell": {"a": 4.193, "c": 9.994}, "sites": [["Y", "2a", 0, 0, 0], ["Ru", "2c", 0, 0.5, 0.25], ["Ir", "2d", 0, 0.5, 0.75], ["Ge", "4e", 0, 0, 0.3739]], "relaxed_in": "r²SCAN", "starting_structure": "a calculated one from the Alexandria database"}, "ground_state": {"method": "r²SCAN", "program": "dft", "energy_above_hull_meV_per_atom": 0, "magnetic_order": "none"}, "notes_on_the_results": {"notes": ["The free electrons' plasma energy is 4.77 eV (4.0 across c and 6.1 along c). The plasmon is given for light polarised along c, where the crystal conducts best. That polarisation's ε₁ first rises through zero at 2.15 eV, but with an ε₂ of 7.4 that is too damped to count as a plasmon. The lowest zero that is sharp, or has little loss, is the plasmon at 18.15 eV.", "Up to 8 eV, the mean ε₂ of the transitions between bands has local peaks of 26 at 0.8 eV and 15 at 2.2 eV. For light polarised along c, the ε₂ of the transitions between bands is already over 1 at 0.3 eV, the lowest energy that is looked at, so no onset is given. A clear window, in which it stays under 1 just above the plasmon, is looked for only where the plasmon lies under 5 eV.", "At 633 nm, by axis, ε is 8.3 + 19i across c and −1.1 + 7.7i along c. Depending on the polarisation, it reflects 48% across c and 41% along c, a contrast of 7 points.", "The absorption of a small sphere of it in water has no strong, clear peak between 0.5 and 5 eV, but rises to 48 μm² per μm³ by 5 eV. The sphere's plasmon needs ε₁ near −3.5 and a small ε₂.", "From 1.06 eV to 2.14 eV, ε₁ is negative for one polarisation and positive for another, and that is the widest of several such stretches. But to count as hyperbolic it has to be larger in size than ε₂ in both, and no such range is 0.05 eV wide. Within that stretch it comes nearest at 1.52 eV, where ε is 11 + 15i across c and −8.4 + 7.2i along c."]}, "run_times": {"this_property": ["r²SCAN single point with independent-particle optics (5 atoms, 864 k-points, 42 empty bands, k·p interpolation between the k-points): 6.7 min on 4 vCPUs (AMD EPYC)."]}}